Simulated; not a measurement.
{"series": "Permittivity and gap: rutile TiO₂ with n times 1 Si for Ti, with its cations in a quasi-random order, stress-free", "what_changes": "the share", "about": "These values are gathered from the members' own records, and the series may have further members that aren't given here. A pair of members is compared in the methods that have both. The methods disagree on it if two put it in opposite orders, each by more than any stated margin, and it's otherwise too close to tell if one is within that margin. Signs are counted likewise. A percentage is null where the mean size is within the margin. Agreement between methods doesn't show that they're right.", "quantities": [{"quantity": "1000 over the mean static permittivity"}, {"quantity": "the permittivity between fields of ±1 MV/cm along the most polarisable axis", "methods_and_checks": [{"for": ["n = 0"], "about": "DFT in VASP at 0 K, in small ordered cells, from structures that the learned potential PET-MAD proposed. Each functional has its own relaxations. Of the checks against measurements that bear on such cells, r²SCAN+rVV10 passed none and missed 1, as the members' records say."}, {"for": ["n = 1 in 16 formula units, Ti₁₅SiO₃₂", "n = 1 in 8 formula units, Ti₇SiO₁₆", "n = 2 in 8 formula units, Ti₆Si₂O₁₆", "n = 3 in 8 formula units, Ti₅Si₃O₁₆", "n = 4 in 8 formula units, Ti₄Si₄O₁₆"], "about": "DFT in VASP at 0 K, in small ordered cells, from structures that the learned potential PET-MAD proposed. Each functional has its own relaxations. Of the checks against measurements that bear on such cells, r²SCAN+rVV10 passed none and missed 1, as the members' records say. A doped cell is one arrangement in one shape of cell, either of which can decide the sign of a change."}], "members": [{"member": "n = 0", "note": "Its own record lists a doubt.", "r²SCAN+rVV10": 304.0}, {"member": "n = 1 in 16 formula units, Ti₁₅SiO₃₂", "note": "The field switches it in PBEsol. Its own record lists a doubt.", "r²SCAN+rVV10": 211.0}, {"member": "n = 1 in 8 formula units, Ti₇SiO₁₆", "r²SCAN+rVV10": 115.0}, {"member": "n = 2 in 8 formula units, Ti₆Si₂O₁₆", "note": "As the cell repeats, its added Si atoms form endless rows of sites under 4.7 Å apart. Its own record lists a doubt.", "r²SCAN+rVV10": 79.3}, {"member": "n = 3 in 8 formula units, Ti₅Si₃O₁₆", "note": "As the cell repeats, its added Si atoms form endless rows of sites under 4.7 Å apart. Its own record lists a doubt.", "r²SCAN+rVV10": 51.0}, {"member": "n = 4 in 8 formula units, Ti₄Si₄O₁₆", "note": "As the cell repeats, its added Si atoms form an endless network of sites under 4.7 Å apart. Its own record lists a doubt.", "r²SCAN+rVV10": 36.0}], "agreement": {"margin": 8.2, "all methods": {"on_each_member's_sign": {"agree": 6, "disagree": 0}, "on_each_pair's_order": {"agree": 15, "disagree": 0}}}}, {"quantity": "the gap, in eV", "methods_and_checks": [{"for": ["n = 0"], "about": "DFT in VASP at 0 K, in small ordered cells, from structures that the learned potential PET-MAD proposed. Each functional has its own relaxations, but for the hybrids and any G₀W₀, which are on the r²SCAN+rVV10 structures. Of the checks against measurements that bear on such cells, HSE06 passed 1 and missed none, as the members' records say."}, {"for": ["n = 1 in 16 formula units, Ti₁₅SiO₃₂", "n = 1 in 8 formula units, Ti₇SiO₁₆", "n = 2 in 8 formula units, Ti₆Si₂O₁₆", "n = 3 in 8 formula units, Ti₅Si₃O₁₆", "n = 4 in 8 formula units, Ti₄Si₄O₁₆"], "about": "DFT in VASP at 0 K, in small ordered cells, from structures that the learned potential PET-MAD proposed. Each functional has its own relaxations, but for the hybrids and any G₀W₀, which are on the r²SCAN+rVV10 structures. Of the checks against measurements that bear on such cells, HSE06 passed 1 and missed none, as the members' records say. A doped cell is one arrangement in one shape of cell, either of which can decide the sign of a change."}], "members": [{"member": "n = 0", "note": "Its own record lists a doubt.", "r²SCAN+rVV10": 2.21, "HSE06": 3.4, "dielectric-dependent hybrid": 3.0, "G₀W₀": 3.56}, {"member": "n = 1 in 16 formula units, Ti₁₅SiO₃₂", "note": "Its own record lists a doubt.", "r²SCAN+rVV10": 2.15, "HSE06": 3.32, "dielectric-dependent hybrid": 2.97}, {"member": "n = 1 in 8 formula units, Ti₇SiO₁₆", "r²SCAN+rVV10": 2.22, "HSE06": 3.43, "dielectric-dependent hybrid": 3.14}, {"member": "n = 2 in 8 formula units, Ti₆Si₂O₁₆", "note": "As the cell repeats, its added Si atoms form endless rows of sites under 4.7 Å apart. Its own record lists a doubt.", "r²SCAN+rVV10": 2.23, "HSE06": 3.5, "dielectric-dependent hybrid": 3.31}, {"member": "n = 3 in 8 formula units, Ti₅Si₃O₁₆", "note": "As the cell repeats, its added Si atoms form endless rows of sites under 4.7 Å apart. Its own record lists a doubt.", "r²SCAN+rVV10": 2.21, "HSE06": 3.45, "dielectric-dependent hybrid": 3.4}, {"member": "n = 4 in 8 formula units, Ti₄Si₄O₁₆", "note": "As the cell repeats, its added Si atoms form an endless network of sites under 4.7 Å apart. Its own record lists a doubt.", "r²SCAN+rVV10": 2.01, "HSE06": 3.29, "dielectric-dependent hybrid": 3.35}], "agreement": {"margin": 0.02, "all methods": {"on_each_member's_sign": {"agree": 6, "disagree": 0}, "on_each_pair's_order": {"agree": 4, "disagree": 10, "too_close_to_tell": 1}}, "HSE06 against r²SCAN+rVV10": {"on_each_member's_sign": {"agree": 6, "disagree": 0}, "on_each_pair's_order": {"agree": 9, "disagree": 0, "too_close_to_tell": 6}, "mean_difference": 1.23, "mean_absolute_difference_as_percent_of_the_mean_size": 56.5, "mean_absolute_difference_in_changes_between_members_as_percent_of_their_mean_size": 62.6}, "dielectric-dependent hybrid against r²SCAN+rVV10": {"on_each_member's_sign": {"agree": 6, "disagree": 0}, "on_each_pair's_order": {"agree": 5, "disagree": 4, "too_close_to_tell": 6}, "mean_difference": 1.02, "mean_absolute_difference_as_percent_of_the_mean_size": 47.1, "mean_absolute_difference_in_changes_between_members_as_percent_of_their_mean_size": 306.9}}}]}